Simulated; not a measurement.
{"formula": "InMoO4", "space_group": "Cmmm", "property": "vacancy", "of": {"defect": "In vacancy", "charge": 0}, "method": {"name": "r²SCAN+U (U = 2.7 eV on Mo) supercell, relaxed in a fixed cell", "program": "dft", "known_error": ""}, "notes": ["It is in a ferromagnetic supercell of 96 atoms that repeats every 11.5 Å.", "In the compound the chemical potential of In is at most its element's, and wherever it is lower, the vacancy costs less by as much.", "Only the neutral defect was calculated, though in a crystal with a gap a charged one may cost less.", "The remaining notes are on the crystal's structure and ground state.", "The gap in r²SCAN+U may be too narrow, but a U on Mo or W can also open a gap in a crystal that is really a metal.", "r²SCAN+U can choose the wrong magnetic order, or give one to a crystal that really has none.", "A U can give moments to a compound with one d electron that really has none, as it does the metal SrVO₃, and VO₂, whose ions really pair."], "caution": "Some of these results are doubtful; see the notes after them.", "structure": {"cell": {"a": 6.645, "b": 6.781, "c": 3.209}, "sites": [["In", "2a", 0, 0, 0], ["Mo", "2c", 0.5, 0, 0.5], ["O", "4h", 0.2156, 0, 0.5], ["O", "4i", 0, 0.3165, 0]], "relaxed_in": "r²SCAN+U (U = 2.7 eV on Mo)", "starting_structure": "a calculated one from the Alexandria database"}, "values": {"formation_energy_with_its_atom_put_in_its_element_eV": 4.72, "element_as": "tetragonal In (space group I4/mmm)", "change_of_net_moment_muB": -3.0}, "ground_state": {"method": "r²SCAN+U", "program": "dft", "energy_above_hull_meV_per_atom": 8, "magnetic_order": "ferromagnetic", "kind_of_order_is_decided_in_this_method": false}, "notes_on_the_results": {"notes": ["Those differ slightly, which adds to the error of any difference between the runs, and can by itself fail a check.", "Relaxing moves the nearest atoms: 6 O by between 0.09 Å inwards and 0.27 Å outwards.", "The crystal's gap in r²SCAN+U is 1.59 eV, and the vacancy leaves no level deep in it, and no free electrons or holes.", "If In's charge in the crystal is +3, as was assumed, its vacancy leaves three holes. A U can hold them on single atoms, so relaxations were started with them on chosen atoms, and with none chosen. In the lowest, they go mainly to 2 Mo at 3.8 Å and 1 Mo at 5.8 Å from the empty site. The moment within those atoms' spheres is 0.0 μB, against 0.6 in the crystal. Of the three starts, one ended in that state. The start on 2 Mo at 3.7 Å and 1 Mo at 3.8 Å ended with them on 2 Mo at 3.7 Å and 1 Mo at 3.8 Å, 0.54 eV higher. The start on 2 Mo at 3.7 Å and 1 Mo at 5.8 Å ended with them partly on 1 Mo at 3.7 Å and 1 Mo at 3.8 Å, 1.72 eV higher. No start put a lone hole on a single anion. Other placements may be lower.", "A learned potential (PET-OMat) gave DFT its first guess, and found no other low minimum by pushing the atoms around this vacancy. Four further starting structures for DFT had a new bond between two of the vacancy's anions, or one anion moved into the empty site. One of the second kind gave the lowest form. Also relaxed: the same site from a starting structure with bonded anions, 0.04 eV higher (its largest move is Mo's 0.29 Å); the same site from its first guess, 0.48 eV higher (its largest move is Mo's 0.27 Å).", "The remaining notes are on the crystal's structure and ground state.", "The magnetic order is undecided, since the lowest states are too close to rank with confidence.", "The gap depends on the order: in r²SCAN+U and on the same k-points, another state, with opposed spins and no net moment, has a gap that is 0.22 eV wider.", "A U works against bonds between atoms of Mo or W, and favours moments in their place. In this crystal, atoms of Mo or W have moments, and their polyhedra share edges or faces. Not all such neighbours really bond. But if these do, their moments, their couplings and the gap may be false, and a form with shorter bonds may be more stable. An oxide may also seem much more stable than it is: of 36 with such moments, the U lowered the energy above the hull in 28, and by over 100 meV per atom in 11."]}, "run_times": {"this_property": ["The learned potential PET-OMat, relaxations of a supercell with a vacancy (95 atoms, 1 defect position): 1.7 min on 16 vCPUs (AMD EPYC).", "r²SCAN+U relaxation in a fixed cell, 15 runs (4 k-points, spin-polarised): from 64 s (95 atoms, 7 steps) to 7.8 min (95 atoms, 21 steps) on 16 vCPUs (AMD EPYC), summing to 65 min.", "r²SCAN+U single point, 2 runs (6 atoms, spin-polarised): 7 s (64 k-points) and 10 s (256 k-points) on 4 vCPUs (AMD EPYC).", "r²SCAN+U single point, 5 runs (16 k-points, spin-polarised): from 1.9 min (95 atoms) to 2.1 min (96 atoms) on 16 vCPUs (AMD EPYC), summing to 10 min.", "r²SCAN+U relaxation in a fixed cell (95 atoms, 4 k-points, spin-polarised, 24 steps): 36 min on 16 vCPUs (AMD EPYC).", "Together these used 30 vCPU-hours.", "Its runs, timed or not, include those on the perfect crystal, but not any shared ones behind its element's energy."]}}